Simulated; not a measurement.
{"formula": "BaTaTeO6", "space_group": "P-31c", "property": "orbital make-up of the electronic states", "method": {"name": "r²SCAN, with Löwdin's projections of the states", "program": "our DFT code", "known_error": "In our tests on 61 crystals, our DFT code and VASP agreed within 0.05 eV on a centre and 1 point on a share nine times in ten, but another choice of orbitals often changes a share by 10 to 60% of itself, and typically moves a centre by 0.1 eV, or by 0.3 for an early metal's d and 0.7 for a metal's p."}, "notes": ["Our DFT code projects the states on free atoms' orbitals, made orthogonal by Löwdin's method, and our own script averages over energy, so counts and shares are approximate.", "A shell's centre is the mean energy of the middle 80% of its filled states, over all its element's atoms, and its marks are the means around their 10% and 90% points. Its count includes its share of the bonds, so a formally empty shell has one too.", "What a shell has below the lowest energy that is counted, as in the 2s bands of N, O and F, is left out, so its count can be short.", "Energies are from the Fermi level, and states are counted down to −12 eV, or −17 for Ba 5p and Te 5s. A shell may have gaps between its marks, so its centre is a mean and needn't be a level. Weight in a distant band can pull a mark far out, and the centre too.", "Densities of states are of both spins, and are converged to about 5%, except beside narrow peaks and in dips. Those at the Fermi level are averaged over about 0.1 eV, so beside a steep edge they take in its tail.", "The rest of the states lies in shells that aren't named, such as most elements' outer s, or in no orbital, as between the atoms. Most metals' empty p shells aren't projected on, so their neighbours' counts and shares take in part of that weight.", "The empty d shell of Ba is projected on for the shares, and not for the counts.", "The d shell of Ba is wide enough to take in part of the neighbours' states, so its weight at the Fermi level can be too high.", "These states are calculated without spin–orbit coupling, which would split Ba 5p, Ta 5d and Te 5p."], "caution": "The crystal's structure or ground state is in some doubt; see the notes after the results.", "values": {"filled_shells": {"Ba 5p": {"electrons_per_atom": 5.9, "centre_eV": -12.94, "lower_mark_eV": -13.1, "upper_mark_eV": -12.1}, "Ta 5d": {"electrons_per_atom": 2.3, "centre_eV": -5.92, "lower_mark_eV": -7.9, "upper_mark_eV": -2.8}, "Te 5s": {"electrons_per_atom": 1.2, "centre_eV": -9.68, "lower_mark_eV": -12.6, "upper_mark_eV": -0.3}, "Te 5p": {"electrons_per_atom": 1.4, "centre_eV": -7.63, "lower_mark_eV": -8.0, "upper_mark_eV": -5.7}, "O 2p": {"electrons_per_atom": 4.9, "centre_eV": -4.84, "lower_mark_eV": -7.4, "upper_mark_eV": -3.5}}, "states_at_the_fermi_level_per_eV_per_atom": 0.26, "mean_states_per_eV_per_atom_in_ranges_from_the_fermi_level": {"−1.5 to 0 eV": 0.074, "−0.3 to 0 eV": 0.18, "0 to 0.3 eV": 0.34, "0 to 1.5 eV": 0.074}, "shares_at_the_fermi_level_percent": {"O 2p": 50, "Te 5s": 28, "Ta 5d": 15, "Ba 5d": 2, "Te 5p": 1, "the rest": 5}, "states_at_the_fermi_level_per_eV_per_atom_of_its_element": {"Ba 5d": 0.038, "Ta 5d": 0.35, "Te 5s": 0.66, "Te 5p": 0.022, "O 2p": 0.19}}, "structure": {"cell": {"a": 5.446, "c": 11.331}, "sites": [["Ba", "2b", 0, 0, 0], ["Ta", "2c", "1/3", "2/3", 0.25], ["Te", "2d", "2/3", "1/3", 0.25], ["O", "12i", 0.0046, 0.399, 0.15]], "relaxed_in": "r²SCAN", "starting_structure": "a calculated one from the Alexandria database"}, "ground_state": {"method": "r²SCAN", "program": "our DFT code", "energy_above_hull_meV_per_atom": 133, "magnetic_order": "none"}, "notes_on_the_results": {"notes": ["Within 1.5 eV of the Fermi level the density of states, per eV and atom and averaged over about 0.1 eV, is highest (0.37) at +0.15 eV. It stays above half of that from −0.13 to +0.33 eV. Within 1.5 eV of the Fermi level it is lowest (0.000) at +1.30 eV.", "The remaining notes are on the crystal's structure and ground state.", "By the formula's charges, its Te has a partly filled s shell, so in the real crystal those ions may split into two valences and open a gap. In our tests BaBiO₃, SrBiO₃ and BiO₂ were metals with one Bi site, but had gaps in lower forms with two."]}, "run_times": {"this_property": ["Our DFT code, r²SCAN single point with density of states, 2 runs (18 atoms, 256 k-points, 1,176-point k-mesh for the density of states): 26 to 27 s each on 16 vCPUs (AMD EPYC).", "Of these, the runs added for the analysis of the shells (methods run: r²SCAN) used 6.9 vCPU-minutes.", "Of these, the runs added for the analysis of the Fermi level (methods run: r²SCAN) used 7.2 vCPU-minutes.", "A calculation may also rest on runs that weren't added for it."]}}